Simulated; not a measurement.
{"what": "Modifying a surface, as before an etch: added HBr, on bare α-Al₂O₃(0001)", "coverage": "1 HBr molecule in the cell, which is 0.7 per nm², or 1/7 for each (1×1) cell of the unreconstructed face", "series": "The coverage changes, through 1, 4, 7, 10 and 14 in the cell.", "method": "Plane-wave PAW DFT in our DFT code, with a smooth cutoff centred on 570 eV, a Γ-centred 2×2 mesh, a dipole correction, and Gaussian smearing of 0.02 eV, extrapolated to zero. Slabs and gases were relaxed in r²SCAN+rVV10. RPBE, rev-vdW-DF2 and HSE06 are single points on the r²SCAN+rVV10 structures and lattice, and of those only rev-vdW-DF2 has dispersion. The cell keeps the untreated lattice, so a modified layer can be strained. Energies have no zero-point, thermal or spin–orbit terms, and none is a barrier. Each slab's energy had a search for lower electronic states, spin-polarised ones included (a lighter one in HSE06). Each gas is the lowest of a few shapes, in each functional's own lowest spin, which needn't be the measured ground state.", "starting_surface": "Al₅₆O₈₄, over 137.0 Å². The slab was cut from the bulk crystal, with 4 Al–O₃–Al layers, of which the lowest is held. Its back is bare and relaxed.", "search": "Basin hopping with short anneals, on the learned potentials PET-MAD-XS and PET-MAD-S (1.6), which have no spin, tried 4,700 structures, with the added atoms on the surface, in its bonds and beneath it. The lowest structures with other added elements were also tried here, first on a learned potential. The surface's own atoms could move, but none was added or lost. A structure didn't count if a molecule had come off (but for a hydride that hydrogen bonds hold), if two like added atoms had bonded, if one lay among the held atoms, or if it stood over 6 Å above the starting top. DFT calculated 12 of them and relaxed 11, with PET-MAD-S choosing the optimiser's steps. The lowest in this cell needn't be the real surface's form, nor one that it can reach.", "known_errors": "This surface's values haven't been checked against measurements. On elemental metals, r²SCAN+rVV10 overbound 14 measured adatoms by a mean 12% of their bonds (0.41 eV), and RPBE erred by 5%. Against nine measured enthalpies of reactions among main-group gases, the bare electronic energies were off by a mean 2% (0.16 eV) in r²SCAN+rVV10, 8% in RPBE, 5% in rev-vdW-DF2 and 2% in HSE06. Against four of tungsten's fluorides, which also lack spin–orbit coupling, r²SCAN+rVV10 overbound by a mean 7% (0.9 eV). Removal energies haven't been checked against measurements, and aren't etch rates. They can jump by several eV between coverages, with how well the hole heals. Of about 1,600 whose remaining atoms another calculation also reached, a fifth were over 10% lower with the rest in its lowest known form. RPBE's removal energies can be far below the others'. In one test each on Si, TiN and HfO₂, relaxing the slabs in RPBE at its own volume raised them by 1, 5 and 19% (up to 0.65 eV), which closed under a fifth of that difference. A second search, twice as hard and from another seed, ended over 0.05 eV a cell above or below the first in 3 of 78 plain overlayers, and in 33 of 76 rebuilt layers. Those 33 differed by a median 3% of the mean reaction energy (0.04 eV), and four by over 10%. On the same structures and one k-point, VASP differed from our DFT code by a mean 0.7% in both 173 reaction energies (0.01 eV) and 100 removal energies (0.03 eV).", "lowest_structure_in_r²SCAN+rVV10": "The added atoms lie on the surface, and break none of its back bonds. Still whole: 0 of the 1 HBr.", "reaction_energies_eV (negative is downhill)": [{"reaction": "HBr(g) → HBr(surface, split or whole)", "mean_from_the_starting_surface": {"r²SCAN+rVV10": -2.25, "RPBE": -1.79, "rev-vdW-DF2": -2.06, "HSE06": -2.03}, "methods_on_its_sign": "they agree"}], "the_modified_layer": {"about": "All in r²SCAN+rVV10, as means over each group. For the surface's own atoms, two numbers are the values before and after the modification. Bonds are judged by distance. A back bond joins two of the starting surface's atoms, other than H and terminal groups, and counts as broken once it's 25% longer or another atom has gone into it. ICOHP (more negative for a stronger covalent bond, and not a bond energy) and the bond order ICOBI come from our DFT code's own, still provisional projection, and compare only between bonds of the same elements. Bader's charges are left out where their basins are in doubt. Löwdin's depend on the projection, and show only trends.", "added_atoms": [{"atoms": "1 Br, bonded to 1 Al", "height_over_those_Å": 2.27, "Bader_charge_e": -0.83, "Löwdin_charge_e": -0.31, "Br–Al": {"length_Å": 2.282, "ICOHP_eV": -7.01, "ICOBI": 0.91}}, {"atoms": "1 H, bonded to 1 O", "height_over_those_Å": 0.76, "Bader_charge_e": 0.62, "Löwdin_charge_e": 0.43, "H–O": {"length_Å": 0.97, "ICOHP_eV": -9.02, "ICOBI": 0.76}}], "lowest_and_highest_added_atom_over_the_starting_top_Å": [0.71, 2.81], "mean_distance_to_the_nearest_like_added_atom_Å": {"H": 12.58, "Br": 12.58}, "the_surface's_atoms": [{"atoms": "1 Al, bonded to 1 Br of the added atoms", "rise_Å": 0.55, "Bader_charge_e": [2.55, 2.54], "change_of_Löwdin_charge_e": -0.24, "back_bonds_an_atom": {"before": 3.0, "kept": 3.0}, "kept_back_bonds": {"to": "O", "length_Å": [1.687, 1.772], "ICOHP_eV": [-6.94, -5.65], "ICOBI": [0.701, 0.538]}}, {"atoms": "1 O, bonded to 1 H of the added atoms", "rise_Å": 0.09, "Bader_charge_e": [-1.71, -1.52], "change_of_Löwdin_charge_e": 0.16, "back_bonds_an_atom": {"before": 3.0, "kept": 3.0}, "kept_back_bonds": {"to": "Al", "length_Å": [1.791, 1.953], "ICOHP_eV": [-5.83, -4.02], "ICOBI": [0.517, 0.339]}}], "broken_back_bonds_in_the_cell": 0}, "levels_eV": {"about": "The edges are the highest filled and lowest empty levels on the mesh, from the vacuum over the top face. The whole slab's are often states of its untreated back. They are a thin slab's, which may be surface states, and aren't the bulk's ionisation energy or electron affinity.", "edges": {"r²SCAN+rVV10": {"before": {"whole_slab": [-6.65, -1.29]}, "after": {"whole_slab": [-6.94, -1.93]}}, "HSE06": {"before": {"whole_slab": [-7.37, -1.19]}, "after": {"whole_slab": [-7.52, -1.84]}}}, "rise_of_the_vacuum_level_over_the_held_atoms'_potential": {"r²SCAN+rVV10": 0.69, "RPBE": 0.69, "rev-vdW-DF2": 0.66, "HSE06": 0.71}}, "other_structures": {"others_that_r²SCAN+rVV10_relaxed_to_within_0.01_to_0.2_eV_a_cell": 1, "some_with_other_sites_or_bonds (which needn't be the next lowest)": [{"r²SCAN+rVV10_energy_above_this_one_eV_a_cell": 0.69, "added_atoms": "1 Br bonded to 1 Al; 1 H bonded to 1 O. Broken bonds of the surface's own: 1. New ones: 1."}]}, "structure": {"about": "Relaxed in r²SCAN+rVV10, in Cartesian Å, and without its 63 deepest atoms.", "cell": [[12.576, 0.0, 0.0], [-6.288, 10.891, 0.0], [0.0, 0.0, 26.0]], "added": ["Br 3.62 10.47 11.58", "H 9.76 1.65 9.47"], "others": ["Al 3.61 10.21 9.31", "Al 5.38 1.03 8.81", "Al -4.50 8.83 8.81", "Al 0.00 7.26 8.80", "Al 4.48 5.71 8.80", "Al 0.89 2.58 8.78", "O 9.60 1.07 8.71", "O 6.96 0.45 8.63", "O -0.28 8.92 8.63", "O -1.30 6.19 8.63", "O -2.21 10.86 8.63", "O 5.11 2.69 8.63", "O -2.93 8.25 8.63", "O 2.47 2.00 8.63", "O 3.19 4.63 8.63", "O 4.21 7.36 8.62", "O 0.62 4.24 8.62", "O 6.77 7.77 8.62", "O 6.06 5.12 8.62", "O -4.79 10.48 8.62", "O 8.70 5.84 8.62", "O 1.57 6.67 8.61", "O 7.70 3.05 8.61", "O -0.43 1.53 8.60", "O 2.32 9.32 8.59", "O 10.53 3.51 8.59", "O 5.11 9.79 8.57", "Al 8.96 4.18 8.48", "Al -0.90 4.67 7.77", "Al 7.17 6.25 7.77", "Al 6.25 10.88 7.76", "Al 3.59 3.11 7.76", "Al -1.79 9.34 7.76", "Al 2.70 7.80 7.75", "Al 8.05 1.53 7.73", "Al 0.92 9.85 7.50", "Al 6.28 3.62 7.49", "Al -2.71 6.77 7.49", "Al 1.80 5.19 7.48", "Al 2.68 0.52 7.48", "Al 5.36 8.32 7.47", "Al 10.83 2.08 7.37", "O 7.51 4.75 6.52", "O -2.33 5.12 6.52", "O 9.21 2.53 6.50", "O 8.38 0.13 6.49", "O -0.68 10.31 6.48", "O -1.52 7.88 6.48", "O 4.71 4.08 6.48", "O 0.20 5.64 6.48", "O 3.88 1.66 6.48", "O 5.79 6.70 6.48", "O 1.11 0.98 6.48", "O 2.20 3.59 6.48", "O -3.20 9.82 6.48", "O 2.98 6.32 6.47", "O 1.29 8.26 6.47", "O 8.29 7.20 6.47", "O 6.68 2.03 6.47", "O 6.56 9.45 6.47", "O 11.17 0.50 6.45", "O -0.60 3.23 6.45", "O 3.81 8.72 6.44", "Al 3.59 10.36 5.61", "Al 0.00 7.27 5.59", "Al 5.38 1.03 5.59", "Al 4.49 5.70 5.59", "Al -4.50 8.83 5.59", "Al 0.92 2.59 5.58", "Al 8.98 4.15 5.55", "Al 7.19 6.24 5.18", "Al -1.80 9.33 5.18", "Al 3.60 3.11 5.18", "Al -0.88 4.67 5.17", "Al 2.70 7.78 5.17", "Al 0.00 0.00 5.17", "Al 8.08 1.54 5.16"]}, "run_times": ["r²SCAN+rVV10 relaxation of the starting surface in our DFT code, with other functionals' single points (140 atoms): 652 s on 16 vCPUs (AMD EPYC).", "r²SCAN+rVV10 relaxations of a gas in our DFT code, with other functionals' single points (2 atoms): 320 s on 8 vCPUs (AMD EPYC).", "relaxations with the treatment undone, on the learned potential PET-MAD-S (1.6): 120 s on 16 vCPUs (AMD EPYC 9755).", "HSE06 single points in our DFT code, from r²SCAN+rVV10's states, 2 runs (140 to 142 atoms): 32 s each on one H200.", "basin hopping on the learned potentials PET-MAD-XS and PET-MAD-S (1.6), 2 runs (142 atoms): 1,330 to 1,541 s each on 16 vCPUs (AMD EPYC).", "r²SCAN+rVV10 relaxations of a coverage's candidates in our DFT code, with other functionals' single points (142 atoms): 1,526 s on 16 vCPUs (AMD EPYC).", "relaxations with a learned potential, and not DFT (142 atoms): 2 s on one shared H100.", "a look for atoms to remove, on the learned potential PET-MAD-S (1.6): 2 s on 16 vCPUs (Intel Xeon)."]}